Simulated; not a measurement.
{"formula": "C13H17BrN2O", "space_group": "P2_1", "property": "relaxed structure and formation energy", "method": {"name": "r²SCAN+rVV10", "program": "dft", "known_error": "On molecular and organic crystals with hydrogen in our tests, none with a Hubbard U, it put 14 formation energies 0.1 eV per atom below their measured enthalpies, and made volumes 5% too small, on average. Its competing phases and elements may have used any of our builds. Put on one zero, their energies agreed within 0.13 meV per atom in nine of ten, but about one magnetic run in fifty ended in another state."}, "notes": ["The hull is built from a list of measured and predicted phases of these elements, in the same method. Most of those were relaxed by a learned potential and then loosely by DFT, which in a few left the potential's cell as it was.", "The formation energy leaves out zero-point energy, which matters with so much hydrogen, and in our tests those of compounds rich in N–H bonds lay 0.06 to 0.19 eV per atom below their measured enthalpies.", "The cohesive energy is relative to free atoms, and not to free molecules.", "An organic compound can lie far above the hull and still keep, since its bonds change only over high barriers.", "The groups are judged by their atoms' distances, and leave out bonds to metals.", "A label such as C1 counts that element's sites, in the structure's order.", "The formation energy is relative to graphite, H₂ molecules, O₂ molecules, N₂ molecules and solid Br₂.", "Our list of phases has no other structure of this formula, so none was compared.", "In a crystal of molecules, the gap in r²SCAN+rVV10 was typically 35 to 45% narrower than by G₀W₀ in our tests."], "structure": {"cell": {"a": 6.996, "b": 8.413, "c": 11.037, "beta": 102.17}, "sites": [["C", "2a", 0.0384, 0, 0.1442], ["C", "2a", 0.2127, 0.1034, 0.805], ["C", "2a", 0.2672, 0.7348, 0.5405], ["C", "2a", 0.2284, 0.9453, 0.8442], ["C", "2a", 0.2602, 1.0012, 0.1629], ["C", "2a", 0.2769, 0.9172, 0.5521], ["C", "2a", 0.3222, 0.8436, 0.3601], ["C", "2a", 0.3609, 0.8567, 0.2312], ["C", "2a", 0.3819, 0.1883, 0.8035], ["C", "2a", 0.4169, 0.4591, 0.1176], ["C", "2a", 0.4112, 0.8746, 0.8822], ["C", "2a", 0.4143, 0.3543, 0.7623], ["C", "2a", 0.4371, 0.6154, 0.1577], ["H", "2a", 0.0241, 0.5998, 0.9143], ["H", "2a", -0.0086, 0.0111, 0.2322], ["H", "2a", 0.0225, 0.3905, 0.9014], ["H", "2a", 0.0695, 0.1563, 0.7734], ["H", "2a", 0.126, 0.6877, 0.5505], ["H", "2a", 0.0965, 0.8768, 0.8416], ["H", "2a", 0.1383, 0.9678, 0.5636], ["H", "2a", 0.285, 0.5978, 0.3752], ["H", "2a", 0.2742, 0.4043, 0.0914], ["H", "2a", 0.3047, 0.0836, 0.4056], ["H", "2a", 0.3033, 1.005, 0.0735], ["H", "2a", 0.32, 0.1082, 0.2138], ["H", "2a", 0.3842, 0.6775, 0.6072], ["H", "2a", 0.3313, 0.3796, 0.6686], ["H", "2a", 0.3942, 0.9557, 0.6275], ["H", "2a", 0.3772, 0.444, 0.8255], ["H", "2a", 0.4212, 0.7514, 0.9123], ["O", "2a", 0.2831, 0.7124, 0.1659], ["N", "2a", 0.2962, 0.7086, 0.4143], ["N", "2a", 0.3185, 0.9664, 0.4329], ["Br", "2a", 0.2129, 0.3341, 0.3936]], "relaxed_in": "r²SCAN+rVV10", "before_relaxation": {"source": "a measured one from the Crystallography Open Database", "space_group": "P2_1", "cell": {"a": 7.181, "b": 8.485, "c": 11.446, "beta": 103.11}, "sites": [["C", "2a", 0.043, 0, 0.141], ["C", "2a", 0.229, 0.114, 0.7987], ["C", "2a", 0.243, 0.741, 0.526], ["C", "2a", 0.249, 0.96, 0.844], ["C", "2a", 0.257, 0.993, 0.163], ["C", "2a", 0.265, 0.92, 0.545], ["C", "2a", 0.307, 0.844, 0.3562], ["C", "2a", 0.352, 0.857, 0.2389], ["C", "2a", 0.399, 0.192, 0.7953], ["C", "2a", 0.412, 0.469, 0.1177], ["C", "2a", 0.421, 0.894, 0.884], ["C", "2a", 0.429, 0.361, 0.7515], ["C", "2a", 0.43, 0.623, 0.163], ["H", "2a", 0.0039, 0.5926, 0.9083], ["H", "2a", 0.0047, 0.009, 0.2181], ["H", "2a", 0.0125, 0.4045, 0.9002], ["H", "2a", 0.1031, 0.1636, 0.7712], ["H", "2a", 0.1129, 0.7072, 0.5268], ["H", "2a", 0.134, 0.8985, 0.8459], ["H", "2a", 0.1494, 0.9673, 0.5614], ["H", "2a", 0.268, 0.632, 0.361], ["H", "2a", 0.2868, 0.4186, 0.0888], ["H", "2a", 0.289, 0.078, 0.413], ["H", "2a", 0.2915, 0.9863, 0.0853], ["H", "2a", 0.3087, 0.0908, 0.2037], ["H", "2a", 0.3349, 0.683, 0.5873], ["H", "2a", 0.3579, 0.3787, 0.6687], ["H", "2a", 0.375, 0.9448, 0.6102], ["H", "2a", 0.3939, 0.4419, 0.8037], ["H", "2a", 0.4269, 0.7862, 0.9153], ["O", "2a", 0.274, 0.7083, 0.1745], ["N", "2a", 0.281, 0.718, 0.413], ["N", "2a", 0.296, 0.969, 0.4257], ["Br", "2a", 0.2243, 0.338, 0.3909]]}}, "values": {"formation_energy_eV_per_atom": -0.162, "energy_above_hull_meV_per_atom": 158, "cohesive_energy_eV_per_atom": 4.69, "band_gap_eV": 3.94, "gap_is_direct": false, "least_direct_gap_eV": 3.96, "density_g_per_cm3": 1.55, "volume_Å3_per_atom": 9.34, "magnetic_order": "none", "covalent_groups_of_non_metals_per_formula_unit": {"C13H17N2O": 1}, "dimensions_of_bonding": 0, "is_polar": true, "nearest_neighbours_Å": {"H–N": 1.02, "C–H": 1.08, "C–N": 1.31, "C–O": 1.37, "C–C": 1.39, "H–Br": 2.2}, "neighbours": {"C1": "3 H at 1.09 Å and 1 C at 1.52 Å", "C2, C4, C10 and C11": "1 H at 1.08 to 1.09 Å and 2 C at 1.39 to 1.40 Å (C–C–C 117 to 121°)", "C3 and C6": "2 H at 1.09 Å (110° apart), 1 N at 1.47 Å and 1 C at 1.54 Å (N–C–C 102 to 103°)", "C5 and C12": "2 H at 1.09 to 1.10 Å (107 to 109° apart) and 2 C at 1.50 to 1.56 Å (C–C–C 102 to 114°)", "C7": "2 N at 1.31 Å (112° apart) and 1 C at 1.51 Å", "C8": "1 O at 1.46 Å and 3 C (1 at 1.51, 1 at 1.52 and 1 at 1.56 Å)", "C9": "3 C (2 at 1.39 and 1 at 1.50 Å)", "C13": "1 O at 1.37 Å and 2 C at 1.39 Å", "H1, H2, H3, H4, H5, H6, H7, H9, H11, H12, H13, H14, H15, H16 and H17": "1 C at 1.08 to 1.10 Å", "H8": "1 N at 1.02 Å, facing 1 Br at 2.29 Å (N–H···Br 147°)", "H10": "1 N at 1.03 Å, facing 1 Br at 2.20 Å (N–H···Br 161°)", "O": "2 C at 1.37 and 1.46 Å (108° apart)", "N1 and N2": "1 H at 1.02 to 1.03 Å and 2 C at 1.31 to 1.47 Å (C–N–C 111°)", "Br": "1 H at 2.20 Å"}, "lowest_mixture_of_other_formulas": [{"formula": "C", "share_of_atoms": 0.324}, {"formula": "CH4", "space_group": "I-43m", "share_of_atoms": 0.294, "formation_energy_eV_per_atom": -0.258, "structure_is_from": "the Materials Project"}, {"formula": "NH3·H2O", "space_group": "Pbca", "share_of_atoms": 0.206, "formation_energy_eV_per_atom": -0.675}, {"formula": "NH4Br", "space_group": "P-43m", "share_of_atoms": 0.176, "formation_energy_eV_per_atom": -0.6, "structure_is_from": "the Materials Project"}], "energy_above_that_mixture_meV_per_atom": 158}, "measured": ["Measured at 298 K: a = 7.181 Å, b = 8.485 Å, c = 11.446 Å and β = 103.11° (Belin et al., Acta Crystallographica C, 1995; COD 2004176). The relaxed volume is 6.5% smaller. In the measured cell, the relaxed fractional coordinates put every atom but H within 0.22 Å of its measured place, and every H within 0.38 Å. A measured place of H is often rough, above all where it was found with X-rays, which hardly see H and put it too near the atom that it is bonded to. One C atom's nearest C in the measured crystal lies at 1.45 Å, and in the relaxed one those two lie 1.51 Å apart. Either the calculation or the measurement may be at fault, since published coordinates are often much less sure than the cell."], "notes_on_the_results": {"notes": ["DFT reaches this structure both by itself and after a learned potential has taken the relaxation's first steps. No distortion of lower symmetry was looked for, except any that an order of spins or orbitals brings, so the crystal may be unstable against one.", "Its volume ends 7% smaller than in the measured structure from which it began. The calculation leaves out thermal and zero-point expansion.", "The strongest bonds, judged by their lengths, form separate C₁₃H₁₇ON₂ groups and single Br atoms, and the shortest contact between those is H–Br at 2.20 Å. Between atoms other than H it is N–Br at 3.19 Å.", "No moments survive from a start with parallel spins.", "The band gap is indirect, from Γ to the zone-boundary point k = (0.5, 0, 0). The least direct gap lies at the zone-boundary point k = (0.5, 0, 0). Here k is in the reciprocal axes of the conventional cell."]}, "run_times": {"relaxation_and_ground_state": ["The learned potential PET-MAD, first guess at the structure, which DFT may not use (68 atoms): 28 s on 4 vCPUs (Intel Xeon).", "r²SCAN+rVV10 single point, 2 runs (68 atoms, spin-polarised): 11 s (16 k-points) and 14 s (18 k-points) on 16 vCPUs (AMD EPYC).", "r²SCAN+rVV10 relaxation, 4 runs (68 atoms): from 14 s (12 k-points, 6 steps) to 69 s (18 k-points, 13 steps) on 16 vCPUs, summing to 2.4 min.", "r²SCAN+rVV10 single point with band energies, 3 runs (68 atoms, 16 k-points): from 26 s (bands at 68 k-points) to 36 s (bands at 23 k-points) on 16 vCPUs, summing to 94 s.", "Together these used 72 vCPU-minutes."]}}